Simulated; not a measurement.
{"formula": "Rb3Sc(PO4)2", "space_group": "P-3m1", "property": "band gap", "method": {"name": "HSE06, without phonons or spin–orbit coupling, but for the values that name the coupling", "program": "dft"}, "structure": {"cell": {"a": 5.53, "c": 8.039}, "sites": [["Rb", "1a", 0, 0, 0], ["Rb", "2d", "1/3", "2/3", 0.2427], ["Sc", "1b", 0, 0, 0.5], ["P", "2d", "1/3", "2/3", 0.7128], ["O", "2d", "1/3", "2/3", 0.9017], ["O", "6i", 0.1807, 0.8193, 0.6483]], "relaxed_in": "r²SCAN", "starting_structure": "a calculated one, made by putting other elements into a structure from the Materials Project or the Crystallography Open Database and relaxing it with the learned potential PET-OMat"}, "values": {"band_gap_eV": 6.21, "gap_type": "indirect", "valence_top_at": "A", "conduction_bottom_at": "Γ", "least_direct_gap_eV": 6.28, "least_direct_gap_at": "A", "band_gap_with_spin_orbit_eV": 6.2}, "ground_state": {"method": "r²SCAN", "program": "dft", "energy_above_hull_meV_per_atom": 0, "band_gap_eV": 4.82, "magnetic_order": "none"}, "notes_on_the_results": {"notes": ["The gap with spin–orbit coupling is HSE06's, less the 0.01 eV that the coupling takes from the gap in r²SCAN on this structure."], "on_the_method": {"known_error": "In our tests on 19 crystals other than halides to which it gave over 6 eV, HSE06 missed the measured gap, mostly an edge of absorption, by 0.65 eV on average, and was usually too narrow."}}, "run_times": {"this_property": ["HSE06 single point with band energies (14 atoms, 36 k-points, bands at 3 k-points): 30 s on 16 vCPUs (AMD EPYC).", "r²SCAN+SOC single point with band energies (14 atoms, 48 k-points, with a search for the band edges over many further k-points): 8 s on 16 vCPUs (Intel Xeon).", "Together these used 10 vCPU-minutes.", "Of these, the runs added for a study of the band edges with spin–orbit coupling (methods run: r²SCAN+SOC) used 2.1 vCPU-minutes.", "A calculation may also rest on runs that weren't added for it."]}}